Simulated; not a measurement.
{"formula": "SmMn(SeO3)2Cl", "space_group": "P-1", "property": "refractive index and optical absorption", "method": {"name": "r²SCAN+U by independent particles, moved to HSE06's gap, without excitons, local fields, phonons or spin–orbit coupling", "program": "our DFT code", "known_error": "We have no test on magnets or with 4f electrons held in the core, and in our tests on 54 other crystals with direct gaps over 1.2 eV, it missed the refractive index measured below the gap by 3% on average."}, "notes": ["In a magnet one shift for all transitions is crude, and those within an ion's own shell, which colour many such crystals, are missing. The 4f electrons of Sm are held in the core, so every transition from or to them is missing, and the real crystal can absorb light below these onsets.", "The onsets share the error of HSE06's gap. We have no test on such salts of divalent manganese, and in our tests on ten ionic halides without moments, to which it gave 4 to 6 eV, HSE06 was 1.1 to 2.6 eV narrower than the measured band gap.", "Coordinates of k are in the reciprocal axes of the conventional cell.", "The remaining notes are on the crystal's structure and ground state.", "Sm is calculated as trivalent, with its 4f electrons held in the core, so their moment and levels are left out. Its PAW file is pslibrary's, regenerated with an added f projector that was set by agreement with VASP.", "Sm's empty 4f level may really lie below the conduction band, and narrow the gap.", "In our tests on oxides of divalent Mn or Ni, the gap in r²SCAN with a U was mostly too narrow, by up to 1.8 eV.", "r²SCAN+U can choose the wrong magnetic order, or give one to a crystal that really has none."], "caution": "The crystal's structure or ground state is in some doubt; see the notes after the results.", "values": {"refractive_index_at_long_wavelengths": 1.86, "electronic_permittivity": 3.44, "refractive_index_at_589_nm": 1.89, "refractive_index_at_589_nm_by_polarisation": {"at 56° from b": 1.87, "at 34° from b": 1.88, "at 25° from c": 1.91}, "birefringence_at_long_wavelengths": 0.044, "birefringence_at_589_nm": 0.046, "abbe_number": 39, "onset_of_direct_absorption_at_1_per_μm_eV": 5.09, "onset_above_band_gap_eV": 0.31, "onset_of_direct_absorption_at_10_per_μm_eV": 5.88, "direct_absorption_at_589_nm_per_μm": 0, "efficiency_of_an_ideal_solar_cell_0.5_μm_thick_by_direct_absorption_percent": 0.0}, "structure": {"cell": {"a": 7.019, "b": 7.245, "c": 8.055, "alpha": 86.63, "beta": 71.8, "gamma": 64.28}, "sites": [["Sm", "2i", 0.1812, 0.1693, 0.4682], ["Mn", "2i", 0.1962, 0.0962, 0.9793], ["Se", "2i", 0.1796, 0.5249, 0.1827], ["Se", "2i", 0.2967, 0.7389, 0.6825], ["Cl", "2i", 0.4355, 0.851, 0.169], ["O", "2i", 0.0825, 0.2762, 0.7772], ["O", "2i", 0.0916, 0.8938, 0.5997], ["O", "2i", 0.125, 0.3156, 0.1863], ["O", "2i", 0.1727, 0.8292, 0.8987], ["O", "2i", 0.1834, 0.5234, 0.3933], ["O", "2i", 0.4469, 0.8773, 0.6136]], "relaxed_in": "r²SCAN+U (U = 1.7 eV on Mn)", "starting_structure": "a measured one from the Crystallography Open Database"}, "ground_state": {"method": "r²SCAN+U", "program": "our DFT code", "energy_above_hull_meV_per_atom": 0, "magnetic_order_without_4f_moments": "ferromagnetic", "kind_of_order_is_decided_in_this_method": false}, "notes_on_the_results": {"notes": ["Every transition is moved up by 1.02 eV, which makes the least direct gap 4.86 eV, as in HSE06. The band gap in HSE06 is 4.78 eV, and without a phonon or the flip of a spin nothing is absorbed between the two.", "The transition across r²SCAN+U's least direct gap, at a point near k = (0.53, 0.11, 0.18), is weak: its Kane energy 2|p|²/m is 0.02 eV, as a mean over polarisations. The first transition at that point whose mean Kane energy is 1 eV or more lies 1.56 eV higher.", "Some polarisation reaches 1 per μm at 4.93 eV, and at 5.27 eV all of them do, a spread of 0.34 eV. The first polarisation lies at 27° from b and the last at 43° from c, 43° apart. In between, the strongest absorption falls back to 1.3 per μm, at 5.18 eV.", "Up to 12 eV, the mean ε₂, smoothed, has a peak of 4.2 at 9.1 eV.", "The remaining notes are on the crystal's structure and ground state.", "The magnetic order is undecided, since the lowest states are too close to rank with confidence.", "The gap depends on the order: in r²SCAN+U and on the same k-points, another state, with opposed spins and no net moment, has a gap that is 0.06 eV wider."]}, "run_times": {"this_property": ["Our DFT code, HSE06 single point with band energies (22 atoms, 18 k-points, bands at 8 k-points, spin-polarised): 7.9 min on 16 vCPUs (AMD EPYC).", "Our DFT code, r²SCAN+U single point with independent-particle optics, 2 runs (22 atoms, 120 k-points, spin-polarised): 94 s (1 k-point for the optics, 61 empty bands) and 23 min (92 empty bands) on 16 vCPUs (AMD EPYC).", "Together these used 8.7 vCPU-hours."]}}